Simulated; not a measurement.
{"film": "amorphous InGaZnO₄ of low density (4.75 g/cm³)", "defect": "an oxygen vacancy", "method": "Plane-wave PAW DFT in VASP 6.6.1, with the potentials In_d, Ga_d_GW, Zn, O and H, at 450 eV, in a periodic amorphous cell of about 72 metal atoms, made self-consistent at the one k-point (¼, ¼, ¼). Each run begins with a rough one in PBEsol, which in a charged cell gives a BRMIX warning, as it starts from neutral atoms. Every run is a single point at a structure that r²SCAN relaxed in our DFT code, in a cell that a learned potential had quenched. A defect's structure is a minimum from a search about one site. It needn't be the lowest there, nor its charge the stable one. The cell has one defect for about 100 O, and a uniform background cancels any charge. Its O are matched to the perfect film's by the least movement, which also names any vacant site, and a distance from the defect is from the nearest of that site and its H. r²SCAN and LAK are meta-GGAs, and HSE06 is a screened hybrid. A shift is a core electron's binding energy, as XPS sees it, less its element's mean in the perfect cell. An initial-state shift has no hole, and is that of the depth of r²SCAN's 1s level, for the metals too. A shift with the hole comes from the cost in total energy of taking an electron from one atom's O 1s, In 3d, Ga 2p or Zn 2p shell and out of the cell, while the valence electrons relax, without spin, and the atoms and the other core electrons are held. That cost less the 1s level's depth is set against its mean over eight O, or two atoms of that metal, drawn at random from the perfect cell, and the difference is added to the initial-state shift. A defect's cell is aligned with the perfect one on the levels of the half of the atoms that lie furthest from the defect. The atoms described are any hydroxyl's O, the nearest metal to any H on metal and, where electrons are trapped, the nearby metal or pair of metals whose spheres gain most s electrons in r²SCAN. Beside an H, those must also match the metals that hold the electrons in our DFT code. If that leaves no O or no metal, the most changed one is added, which is that within 4 Å whose 1s level the defect moves most, up or down. In, Ga and Zn count as bonded to O within 2.65, 2.35 and 2.5 Å, and to H within 2.45, 2.2 and 2.25, and H to O within 1.3.", "film's_making": "The film is modelled by 8 cubic, periodic and stoichiometric cells of 168 atoms, with no surface and no hydrogen of their own. A learned potential cooled each from a melt, at 10 K/ps from 1,900 to 700 K, in a swollen box that it then released, which left it less dense, with wider voids. r²SCAN relaxed the cells to zero pressure, though a cube keeps a shear stress of about 1 GPa, and aged them: it put a vacancy (neutral, and +2) or a proton at each O, or a hydride beside each metal atom, relaxed, undid that and relaxed again, and kept any form that was over 0.04 eV lower with no O–O or metal–metal bond. A wider search can still find lower ones. A sputtered or ALD film isn't made so, and its structure may differ.", "known_errors": "An initial-state shift can have the wrong sign beside a defect: in our first 450 or so defects, r²SCAN's hole added 0.4 to 1.0 eV at a hydroxyl, and took 0.3 to 1.0 eV from a metal with trapped electrons, 0.2 ± 0.1 from a hydride's metal and 0.1 ± 0.2 from an O beside a vacancy. Beside a charged defect that was alone, with no free carriers, the shifts would be roughly 0.2 eV higher for each positive charge and lower for each negative one, which can be 100% of them, and that isn't added. The few drawn atoms leave the zero of the shifts with a hole unsure by about 0.04 eV, or 8% of a shift of 0.5 eV. In five defects' cells, a cutoff of 600 eV or four k-points moved r²SCAN's shifts by at most 0.01 eV, or 2% of their mean size. Between gases, such shifts were within about 5% of those of PySCF with all electrons, though each metal had only two or three gases. No larger cell was tried, and no second code has repeated a film.", "lab_check": "Against hydroxyls' measured O 1s shifts in eight crystalline hydroxides and oxyhydroxides, r²SCAN's were 14% (0.16 eV) off on average, mostly too small, which passes our bar of 25%. LAK's and HSE06's were 12% off. In amorphous InGaZnO₄, ZnGa₂O₄ and ZnAl₂O₄, seven separations of O 1s from a metal's line, less the same in that metal's own oxide, were 92% (0.23 eV) off in r²SCAN, which misses that bar, though the sources themselves scatter by 0.1 to 0.3 eV. The shifts of metal–metal bonds in GaSe and InSe had the right sign and were 33% too small, but are too few for a test. No shift at a vacancy or a hydride was checked.", "series": "XPS shifts: oxygen vacancies in amorphous InGaZnO₄ of low density (4.75 g/cm³)", "cell": {"name": "cell 7, site 130, from a later search", "atoms_with_no_defect": "In24 Ga24 Zn24 O96", "side_Å": 13.74, "film's_density_g/cm³": 4.75}, "charge": "0", "metals_about_the_vacant_site_in_the_perfect_film": "In2Ga", "atoms_within_4_Å_of_the_defect_or_described_below,_by_their_numbers_in_this_cell,_xyz_in_Å": "the vacant site: 0.00 0.00 0.00; In 20: -0.04 -0.73 -1.26; Ga 39: -0.87 -0.80 1.23; O 112: 0.43 1.18 -2.09; Zn 61: 1.76 -0.05 1.76; O 129: 2.37 1.21 0.37; In 18: 1.03 2.47 -0.56; O 87: -2.28 0.48 1.46; O 119: 0.13 -0.75 2.79; Ga 45: -1.40 2.08 1.63; O 140: 0.20 1.95 2.48; O 158: -0.96 3.12 0.19; O 85: -1.60 -2.45 1.50; O 107: -1.64 -1.58 -2.39; O 139: 1.03 -2.35 -2.07; O 120: 2.72 -1.72 1.59", "about_this_form": ["The film doesn't go back once this defect is undone, so its changes include a lasting rearrangement."], "atoms": [{"line": "O 1s of atom 112", "is": "the most changed O within 4 Å", "neighbours_(and_how_many_O_each_metal_has)": "In at 2.08 Å (4 O), In at 2.09 Å (5 O), In at 2.13 Å (3 O)", "from_the_defect_Å": 2.43, "in_the_perfect_film": "In at 2.08 Å (5 O), In at 2.08 Å (5 O), In at 2.12 Å (5 O)", "moved_from_there_Å": 0.48, "initial-state_shift_in_r²SCAN_eV": 0.21, "of_which_the_change_from_the_perfect_film_eV": 0.42, "shift_with_the_hole_eV": {"r²SCAN": -0.14, "LAK": -0.14, "HSE06": -0.13}}, {"line": "In 3d of atom 20", "is": "a metal with a share of the trapped electrons", "neighbours": "O at 2.11, 2.13 and 2.13 Å; nearest metal Ga at 2.63 Å", "from_the_defect_Å": 1.46, "in_the_perfect_film": "O at 2.10, 2.11, 2.12, 2.14 and 2.15 Å; nearest metal In at 3.09 Å", "moved_from_there_Å": 0.88, "s_electrons_gained_in_r²SCAN": 0.15, "initial-state_shift_in_r²SCAN_eV": 0.4, "of_which_the_change_from_the_perfect_film_eV": 0.72, "shift_with_the_hole_eV": {"r²SCAN": -0.05, "LAK": -0.02, "HSE06": -0.1}}, {"line": "Ga 2p of atom 39", "is": "a metal with a share of the trapped electrons", "neighbours": "O at 1.82, 1.86 and 1.91 Å; nearest metal In at 2.63 Å", "from_the_defect_Å": 1.71, "in_the_perfect_film": "O at 1.81, 1.82, 1.87 and 1.89 Å; nearest metal Zn at 2.87 Å", "moved_from_there_Å": 0.17, "s_electrons_gained_in_r²SCAN": 0.07, "initial-state_shift_in_r²SCAN_eV": 0.2, "of_which_the_change_from_the_perfect_film_eV": 0.23, "shift_with_the_hole_eV": {"r²SCAN": -0.29, "LAK": -0.29, "HSE06": -0.34}}], "other_atoms_within_4_Å": {"columns": "the atom (and its neighbours), its distance from the defect in Å, its initial-state shift in r²SCAN, and the change in that from the perfect film, in eV", "rows": ["Zn 61 (4 O) 2.49 -0.44 0.20", "O 129 (In2Zn) 2.68 -0.44 0.13", "In 18 (5 O) 2.74 0.01 0.21", "O 87 (Ga3) 2.75 0.68 -0.07", "O 119 (InGaZn) 2.89 -0.15 -0.17", "Ga 45 (4 O) 2.99 0.20 -0.19", "O 140 (InGaZn) 3.16 0.05 -0.16", "O 158 (In2GaZn) 3.27 0.17 -0.12", "O 85 (InGaZn) 3.29 -0.01 -0.20", "O 107 (In2Ga) 3.30 -0.20 0.10", "O 139 (In2Ga) 3.30 -0.08 0.39", "O 120 (GaZn2) 3.59 -0.83 0.01"]}, "initial-state_shifts_in_r²SCAN_of_the_cell's_95_O": {"mean_change_from_the_perfect_film_of_the_10_within_4_Å_eV": 0.03, "greatest_eV": {"here": 0.74, "at_the_same_sites_in_the_perfect_film": 0.76}, "number_over_+0.8_eV": {"here": 0, "at_the_same_sites_in_the_perfect_film": 0}}, "mean_seconds_for_one_hole_on_16_vCPUs,_with_the_last_two_starting_from_r²SCAN's_orbitals": {"the start in PBEsol": 237, "r²SCAN": 352, "LAK": 412, "HSE06": 2204}, "run_times": ["r²SCAN ground state, with core levels and field gradients, in VASP, 2 runs (167 to 168 atoms): 874 to 931 s each on 16 vCPUs (AMD EPYC, Intel Xeon).", "single points with a core hole in r²SCAN, then LAK, then HSE06, in VASP, 3 runs (167 atoms): 2,653 to 3,967 s each on 16 vCPUs (AMD EPYC, Intel Xeon).", "LAK ground state, with core levels and field gradients, in VASP (167 atoms): 720 s on 16 vCPUs (AMD EPYC).", "HSE06 ground state, with core levels and field gradients, in VASP (167 atoms): 3,156 s on 16 vCPUs (Intel Xeon)."]}